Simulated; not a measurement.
{"formula": "SrAg2MgCl6", "space_group": "R3", "property": "band gap", "method": {"name": "HSE06, without phonons or spin–orbit coupling, but for the values that name the coupling", "program": "dft"}, "structure": {"cell": {"a": 6.803, "c": 18.349}, "sites": [["Ag", "3a", 0, 0, 0], ["Ag", "3a", 0, 0, 0.4884], ["Sr", "3a", 0, 0, 0.1966], ["Mg", "3a", 0, 0, 0.6909], ["Cl", "9b", 0.009, 0.7143, 0.6059], ["Cl", "9b", 0.0141, 0.3641, 0.4307]], "relaxed_in": "r²SCAN+rVV10", "starting_structure": "a calculated one from the Alexandria database"}, "values": {"band_gap_eV": 4.2, "gap_type": "direct", "valence_top_at": "Γ", "conduction_bottom_at": "Γ", "least_direct_gap_eV": 4.2, "band_gap_with_spin_orbit_eV": 4.14}, "ground_state": {"method": "r²SCAN+rVV10", "program": "dft", "energy_above_hull_meV_per_atom": 53, "band_gap_eV": 3.19, "magnetic_order": "none"}, "notes_on_the_results": {"notes": ["The gap with spin–orbit coupling is HSE06's, less the 0.06 eV that the coupling takes from the gap in r²SCAN on this structure."], "on_the_method": {"known_error": "In our tests on ten ionic halides to which it gave 4 to 6 eV, HSE06 was 1.1 to 2.6 eV narrower than the measured band gap."}}, "run_times": {"this_property": ["HSE06 single point with band energies (10 atoms, 25 k-points, bands at 3 k-points): 24 s on 16 vCPUs (Intel Xeon).", "r²SCAN single point, 2 runs (10 atoms): 13 s (50 k-points) and 30 s (196 k-points) on 4 vCPUs (Intel Xeon).", "r²SCAN single point with band energies, 2 runs (10 atoms, 50 k-points): 11 s (bands at 3 k-points) and 33 s (bands at 40 k-points) on 4 vCPUs (Intel Xeon).", "r²SCAN+SOC single point with band energies (10 atoms, 50 k-points, with a search for the band edges over many further k-points): 22 s on 16 vCPUs (AMD EPYC).", "Together these used 18 vCPU-minutes.", "Of these, the runs added for a study of the band edges with spin–orbit coupling (methods run: r²SCAN, r²SCAN+SOC) used 12 vCPU-minutes.", "A calculation may also rest on runs that weren't added for it."]}}